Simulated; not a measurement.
{"material": "amorphous SiO₂/largely crystalline HfO₂ with an oxide layer of 75% Ti and 25% C", "family": "dipole layers between amorphous silica and largely crystalline hafnia", "design": {"dopant": "Ti", "codopant": "C", "share": 25}, "added_cations_1e14_per_cm2": {"C": 1.81, "Ti": 5.44}, "method": "Learned potentials made this structure. NEP89 quenched the two films, and PET-MAD relaxed them, and then, with every mass set to 25 u, melted the middle of the stack at 5000 K, held it at 3200 K for 4.5 ps, cooled it to 1400 K in 9 ps and then to 100 K, and relaxed it. r²SCAN at 500 eV (PAW, Γ point, dipole correction) then relaxed it for up to 12 steps, towards 0.12 eV/Å. Atoms tagged 0 stayed where the potentials put them, and those tagged 2 moved as one body. The undoped stacks' and crystalline oxides' values were calculated beforehand in the DFT code, with the same PAW files. A threshold shift is the vacuum step of a blank, which is the same stack with a layer of HfO₂, less this stack's. In trials with C alone, no chain of bonds joined the silica to the hafnia in 12 of 16 cells. The shift of such a cell is that of two separate faces with the oxide between them, and not of a bonded gate stack. About half of the carbon was free CO₂.", "check_against_measurements": "This method missed its check: for six elements, differences between mean shifts were 0.32 V off, where 0.25 was allowed and predicting no change gives 0.44. That supports a large change's direction, and not its size. The other quantities are unchecked. No measured shift was compared for C. Measured with Ti alone, in other stacks: about +0.25 V for 1 nm of its oxide (Maeng et al., Applied Physics Letters 96, 082905, 2010).", "limits": "There is no silicon channel, gate metal or fixed charge, and the layer was put at the interface by hand. The potentials have no explicit long-range electrostatics. PET-MAD's energies favour large dipoles more than r²SCAN's do, so it probably exaggerates differences between layers. The slab's free faces can set its gap. The melt's height is fixed by an assumed volume for each oxide, which the added thickness mostly repeats.", "note": "This is one small glass. Its step scatters from glass to glass by 0.6 to 1.2 V, depending on the layer, so only the mean of many is a prediction. A state's shares are as the DFT code divides it among the atoms, and another division would give other shares.", "zero_of_the_shifts": "The blank only adds HfO₂ to HfO₂, which should shift nothing, yet its vacuum step lies 0.26 ± 0.05 V from that of the stack with no layer, for an unknown cause. So the zero of these shifts is unsure by about that much, and those from the blank were mostly more negative than the measured ones. This layer's mean shift is negative from the blank and positive from the stack with no layer, so the calculation doesn't show which way it moves a threshold.", "threshold_shift_of_all_cells_V": {"mean": -0.143, "standard_error": 0.059, "cells": 124, "mean_from_the_stack_with_no_layer": 0.131}, "r2SCAN": {"vacuum_step_hafnia_less_silica_eV": -1.787, "slab_gap_eV": 2.987, "highest_filled_state_shares": {"Si": 0.0, "O": 0.94, "Hf": 0.02, "Ti": 0.03, "C": 0.0}, "lowest_empty_state_shares": {"Si": 0.0, "O": 0.18, "Hf": 0.02, "Ti": 0.8, "C": 0.0}, "threshold_shift_V": -0.13, "largest_force_left_eV_per_angstrom": 0.671, "dopants": {"C": {"effective_coordination_number": 2.48, "oxygen_bond_angstrom": 1.224, "share_of_its_oxygens_on_Si": 0.0, "share_of_its_oxygens_on_Hf": 0.2}, "Ti": {"effective_coordination_number": 4.65, "oxygen_bond_angstrom": 1.888, "share_of_its_oxygens_on_Si": 0.32, "share_of_its_oxygens_on_Hf": 0.52}}, "Si_O_Si_bridges": 42, "oxygens_on_one_Si": 12, "O_O_bonds": 0}, "structure_from_the_learned_potentials": {"cell_angstrom": [10.5, 10.5, 29.0], "elements": "Si Si O O Si O Si O O O O O Si O O O Si O O O O Si O O Si O O O O O Si O O O O O O Si O O Si O O O Si O O O O O O Si O Si O O O Si O Si Si O Si Si Si Si Si O Si O Si O O O O Hf O Hf O O Hf O O Hf Hf Hf O Hf Hf O Hf O O O O O O O O Hf Hf O O O Hf Hf O Hf O O O O O Hf O O Hf Hf O O O Hf O O O O O Hf O O O Hf Hf O O O O Hf Hf Hf O O O O O Ti O O O C Ti O Ti O O O O Ti O C O O O O Ti Ti O O", "tags": "111011001010100101001111001110011000111011100111001000000111101000000110222122221111121121111222212122212212221121122211112111211122212211212121111111111111111111111111", "positions_angstrom": [[9.466, 8.291, 11.401], [0.786, 3.53, 11.437], [9.522, 7.457, 10.019], [8.092, 8.083, 7.699], [0.074, 2.358, 8.919], [4.953, 8.448, 12.28], [3.524, 4.917, 7.725], [3.116, 3.634, 6.78], [10.291, 4.093, 12.616], [4.098, 6.416, 5.233], [5.014, 10.335, 10.54], [0.769, 2.7, 5.804], [8.177, 4.994, 16.322], [2.774, 8.664, 6.203], [2.64, 6.227, 7.366], [7.602, 1.405, 9.731], [5.498, 5.743, 5.865], [10.394, 3.398, 10.126], [1.29, 6.825, 5.277], [4.812, 10.078, 5.797], [6.339, 0.018, 12.988], [4.825, 3.526, 9.942], [4.077, 5.883, 18.209], [2.394, 10.32, 10.627], [6.309, 0.128, 5.991], [5.06, 5.32, 7.372], [1.867, 4.692, 11.152], [4.263, 3.488, 11.471], [3.64, 4.398, 9.229], [6.863, 2.955, 7.434], [2.055, 2.389, 6.76], [5.137, 2.143, 9.155], [9.234, 3.723, 16.426], [10.346, 6.828, 7.618], [1.585, 2.335, 8.318], [8.13, 5.674, 8.712], [6.286, 9.865, 16.228], [5.019, 10.085, 12.155], [3.744, 0.444, 12.72], [6.619, 6.899, 5.809], [8.851, 0.743, 10.583], [10.09, 0.919, 9.501], [6.199, 6.826, 10.423], [3.594, 10.123, 8.232], [2.75, 7.057, 5.972], [6.248, 4.262, 9.891], [3.976, 6.108, 11.725], [8.689, 9.649, 10.954], [6.418, 1.572, 5.232], [9.166, 7.465, 5.377], [0.364, 8.432, 12.226], [3.431, 10.082, 6.626], [10.021, 4.987, 5.867], [7.791, 7.989, 6.092], [2.642, 0.963, 6.262], [6.151, 4.342, 5.258], [6.517, 0.387, 7.576], [3.256, 4.689, 11.987], [8.048, 5.211, 11.458], [3.681, 9.728, 9.787], [2.246, 0.64, 12.054], [9.66, 3.036, 7.787], [7.187, 5.53, 10.107], [9.029, 7.041, 8.539], [10.364, 6.546, 6.007], [6.956, 3.012, 5.801], [6.589, 1.735, 8.462], [8.534, 3.008, 5.405], [9.867, 3.431, 6.212], [9.217, 1.391, 12.036], [4.778, 7.343, 11.077], [7.341, 9.453, 5.539], [5.986, 7.481, 23.762], [8.378, 9.23, 21.755], [3.178, 0.48, 23.709], [10.092, 1.022, 13.821], [5.657, 2.23, 21.951], [9.795, 0.477, 22.24], [5.985, 0.481, 23.762], [3.129, 9.231, 21.752], [2.642, 5.821, 19.637], [10.147, 0.781, 16.248], [4.303, 4.006, 20.107], [5.473, 4.279, 18.375], [0.657, 3.83, 17.848], [7.13, 9.23, 23.339], [1.85, 3.921, 19.563], [8.283, 2.186, 19.656], [4.544, 7.48, 22.235], [1.407, 4.471, 16.112], [3.096, 2.24, 19.534], [0.956, 5.832, 18.275], [6.45, 6.182, 19.105], [5.657, 5.73, 21.95], [3.128, 2.231, 21.753], [0.736, 0.477, 23.765], [3.128, 5.734, 21.753], [1.835, 0.537, 19.816], [8.426, 3.981, 23.714], [8.352, 5.627, 19.565], [1.881, 5.727, 23.34], [5.985, 3.981, 23.764], [0.406, 9.229, 21.952], [4.753, 2.27, 18.202], [7.131, 5.73, 23.34], [1.881, 2.228, 23.34], [9.23, 7.428, 20.028], [7.13, 2.229, 23.34], [0.736, 3.978, 23.768], [3.176, 3.98, 23.708], [7.059, 0.542, 19.982], [4.248, 7.568, 20.127], [8.378, 2.231, 21.756], [0.406, 7.758, 17.742], [0.136, 6.119, 13.904], [3.178, 7.481, 23.711], [9.794, 7.478, 22.24], [4.545, 3.981, 22.236], [0.334, 7.968, 15.741], [7.095, 3.795, 19.459], [4.319, 9.267, 18.171], [0.484, 0.494, 18.258], [0.406, 5.728, 21.953], [9.539, 4.045, 20.064], [9.1, 9.613, 14.08], [1.703, 7.647, 19.669], [0.405, 2.228, 21.955], [5.709, 0.317, 18.481], [4.362, 0.488, 20.072], [6.695, 4.508, 16.751], [0.738, 7.478, 23.765], [1.882, 9.227, 23.339], [9.794, 3.978, 22.241], [1.646, 9.357, 17.834], [8.427, 7.48, 23.715], [8.427, 0.479, 23.713], [6.666, 8.84, 18.809], [8.364, 9.317, 19.694], [4.545, 0.482, 22.237], [2.89, 9.293, 19.6], [5.656, 9.231, 21.949], [9.641, 0.461, 20.062], [8.378, 5.732, 21.755], [1.215, 0.118, 13.183], [9.783, 2.244, 18.278], [1.106, 4.33, 14.385], [1.815, 2.106, 17.842], [4.191, 5.422, 15.65], [5.731, 7.661, 16.605], [4.906, 5.367, 14.743], [10.315, 7.948, 13.975], [1.646, 2.149, 11.726], [5.272, 7.518, 18.549], [2.742, 4.432, 13.513], [8.765, 7.384, 12.65], [8.032, 1.366, 14.851], [8.244, 5.366, 14.715], [8.756, 1.895, 16.521], [6.851, 8.307, 14.822], [6.257, 8.571, 15.928], [5.611, 5.309, 13.827], [7.427, 1.444, 17.711], [8.797, 5.976, 17.516], [9.593, 9.265, 18.114], [7.37, 10.169, 14.413], [8.974, 5.483, 13.013], [0.527, 2.622, 14.46], [3.862, 8.103, 9.941]]}, "structure_after_r2SCAN": {"cell_angstrom": [10.5, 10.5, 29.0], "elements": "Si Si O O Si O Si O O O O O Si O O O Si O O O O Si O O Si O O O O O Si O O O O O O Si O O Si O O O Si O O O O O O Si O Si O O O Si O Si Si O Si Si Si Si Si O Si O Si O O O O Hf O Hf O O Hf O O Hf Hf Hf O Hf Hf O Hf O O O O O O O O Hf Hf O O O Hf Hf O Hf O O O O O Hf O O Hf Hf O O O Hf O O O O O Hf O O O Hf Hf O O O O Hf Hf Hf O O O O O Ti O O O C Ti O Ti O O O O Ti O C O O O O Ti Ti O O", "tags": "111011001010100101001111001110011000111011100111001000000111101000000110222122221111121121111222212122212212221121122211112111211122212211212121111111111111111111111111", "positions_angstrom": [[9.544, 8.442, 11.26], [0.83, 3.578, 11.472], [9.559, 7.504, 9.969], [8.092, 8.083, 7.699], [0.098, 2.422, 8.925], [5.081, 8.56, 12.223], [3.524, 4.917, 7.725], [3.116, 3.634, 6.78], [10.323, 4.121, 12.664], [4.098, 6.416, 5.233], [5.058, 10.363, 10.415], [0.769, 2.7, 5.804], [8.327, 5.214, 15.968], [2.774, 8.664, 6.203], [2.64, 6.227, 7.366], [7.617, 1.482, 9.72], [5.498, 5.743, 5.865], [10.502, 3.498, 10.115], [1.29, 6.825, 5.277], [4.812, 10.078, 5.797], [6.512, 0.233, 12.675], [4.834, 3.563, 9.954], [4.202, 6.379, 17.809], [2.444, 10.355, 10.627], [6.309, 0.128, 5.991], [5.06, 5.32, 7.372], [1.936, 4.74, 11.301], [4.272, 3.513, 11.486], [3.634, 4.418, 9.24], [6.863, 2.955, 7.434], [2.055, 2.389, 6.76], [5.152, 2.186, 9.163], [9.305, 3.932, 15.639], [10.346, 6.828, 7.618], [1.585, 2.335, 8.318], [8.13, 5.674, 8.712], [6.462, 10.21, 15.819], [5.14, 10.19, 12.027], [3.88, 0.542, 12.64], [6.619, 6.899, 5.809], [8.881, 0.838, 10.547], [10.118, 0.987, 9.481], [6.281, 6.934, 10.36], [3.594, 10.123, 8.232], [2.75, 7.057, 5.972], [6.24, 4.33, 9.952], [4.166, 6.149, 11.723], [8.686, 9.744, 10.848], [6.418, 1.572, 5.232], [9.166, 7.465, 5.377], [0.505, 8.626, 11.941], [3.431, 10.082, 6.626], [10.021, 4.987, 5.867], [7.791, 7.989, 6.092], [2.642, 0.963, 6.262], [6.151, 4.342, 5.258], [6.517, 0.387, 7.576], [3.381, 4.782, 12.038], [8.126, 5.352, 11.419], [3.695, 9.73, 9.768], [2.349, 0.663, 12.05], [9.66, 3.036, 7.787], [7.204, 5.587, 10.1], [9.029, 7.041, 8.539], [10.364, 6.546, 6.007], [6.956, 3.012, 5.801], [6.589, 1.735, 8.462], [8.534, 3.008, 5.405], [9.867, 3.431, 6.212], [9.326, 1.471, 11.973], [4.879, 7.423, 11.053], [7.341, 9.453, 5.539], [6.122, 7.976, 23.421], [8.514, 9.725, 21.414], [3.314, 0.975, 23.368], [10.383, 1.3, 13.722], [5.792, 2.726, 21.61], [9.931, 0.972, 21.899], [6.121, 0.976, 23.421], [3.264, 9.727, 21.411], [2.83, 6.343, 19.31], [10.267, 1.164, 15.946], [4.433, 4.538, 19.758], [5.556, 4.745, 18.01], [0.663, 4.406, 17.775], [7.265, 9.725, 22.998], [1.992, 4.447, 19.332], [8.34, 2.642, 19.323], [4.68, 7.976, 21.894], [1.374, 4.914, 15.994], [3.197, 2.734, 19.229], [1.143, 6.383, 18.062], [6.611, 6.63, 18.618], [5.792, 6.225, 21.609], [3.264, 2.727, 21.412], [0.872, 0.972, 23.424], [3.264, 6.229, 21.412], [1.956, 1.037, 19.536], [8.562, 4.477, 23.373], [8.438, 6.057, 19.252], [2.017, 6.223, 22.999], [6.121, 4.477, 23.423], [0.542, 9.724, 21.611], [4.872, 2.683, 17.973], [7.266, 6.225, 22.999], [2.017, 2.723, 22.999], [9.324, 7.886, 19.668], [7.266, 2.725, 22.999], [0.872, 4.474, 23.427], [3.312, 4.475, 23.367], [7.168, 0.985, 19.686], [4.416, 8.033, 19.776], [8.513, 2.727, 21.415], [0.665, 8.3, 17.478], [0.274, 6.346, 13.669], [3.313, 7.976, 23.37], [9.929, 7.973, 21.899], [4.68, 4.477, 21.895], [0.611, 8.279, 15.491], [7.184, 4.268, 19.196], [4.46, 9.74, 17.82], [0.603, 1.032, 17.966], [0.541, 6.224, 21.612], [9.705, 4.509, 19.718], [9.359, 9.837, 13.915], [1.873, 8.198, 19.38], [0.541, 2.724, 21.614], [5.822, 0.778, 18.174], [4.481, 0.942, 19.767], [6.898, 4.724, 16.495], [0.873, 7.973, 23.424], [2.018, 9.722, 22.998], [9.929, 4.473, 21.9], [1.822, 9.94, 17.52], [8.562, 7.976, 23.374], [8.563, 0.974, 23.372], [6.818, 9.285, 18.438], [8.496, 9.776, 19.343], [4.681, 0.977, 21.896], [3.048, 9.824, 19.277], [5.792, 9.726, 21.608], [9.756, 0.968, 19.709], [8.513, 6.228, 21.414], [1.389, 0.109, 13.24], [9.784, 2.772, 17.883], [1.262, 4.536, 14.29], [1.844, 2.658, 17.628], [4.376, 4.303, 15.939], [5.766, 8.06, 16.219], [5.012, 4.102, 14.969], [10.561, 8.236, 13.735], [1.619, 2.139, 11.755], [5.394, 7.998, 18.154], [2.995, 4.715, 13.607], [8.901, 7.616, 12.552], [8.198, 1.61, 14.523], [8.187, 5.885, 14.498], [8.805, 2.239, 16.168], [7.023, 8.586, 14.491], [6.383, 8.92, 15.545], [5.662, 3.87, 14.04], [7.483, 1.848, 17.4], [9.115, 5.928, 17.259], [9.765, 9.725, 17.799], [7.613, 10.413, 14.06], [9.101, 5.724, 12.916], [1.086, 2.763, 14.336], [3.878, 8.114, 9.954]]}, "run_times": ["melt and quench of 2 cells with the learned potential PET-MAD, 64 runs (168 atoms): 2,254 to 6,858 s each on 4 vCPUs (AMD EPYC, Intel Xeon).", "r²SCAN relaxation, 124 runs (168 atoms): 97 to 1,110 s each on 16 vCPUs (AMD EPYC, Intel Xeon).", "HSE06 single point, 4 runs (168 atoms): 434 to 783 s each on 16 vCPUs (AMD EPYC, Intel Xeon)."]}